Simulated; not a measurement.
{"title": "Ge₂H₅* → GeH₂* + GeH₃*, at two neighbouring rebonded atoms at a step's foot (Si–Ge₂H₅ and Si–H) on Si(001)-2×1 with rebonded SB steps", "sort": "decomposition of an adsorbed fragment", "process": "epitaxy on Si from the vapour, or its doping, pretreatment or contamination", "equation": "Ge₂H₅* → GeH₂* + GeH₃*", "surface": "Si(001)-2×1 with rebonded SB steps: a strip of the top layer, three dimers long, that repeats every eight surface spacings. The steps cross its dimer rows, and the lower terrace's first atoms are bonded to their edges. It is clean but for the reacting site. The site is two neighbouring rebonded atoms at a step's foot (Si and Si), of which the first bears Ge₂H₅ and the second H. In the equation, * marks a group on the surface.", "series": [{"series": "decomposition of an adsorbed fragment, as the face changes (reaction: Ge₂H₅* → GeH₂* + GeH₃*; crystal: Si; cover of the other sites: none; other atom's group: H)", "what_changes": "the face", "here": "(001)-2×1 with rebonded SB steps, at two neighbouring rebonded atoms at a step's foot (Si–Ge₂H₅ and Si–H)"}, {"series": "decomposition of an adsorbed fragment, as the reaction changes (crystal: Si; face: (001)-2×1 with rebonded SB steps; cover of the other sites: none; site: two neighbouring rebonded atoms at a step's foot; other atom's group: H)", "what_changes": "the reaction", "here": "Ge₂H₅* → GeH₂* + GeH₃*, at two neighbouring rebonded atoms at a step's foot (Si–Ge₂H₅ and Si–H)"}], "method": {"slab": "The slab has 7 atomic layers, and was built at the bulk's r²SCAN+rVV10 lattice constants. Its lowest two layers are held, as is the underside's ending of H. The top's reconstruction and cover were chosen, and weren't tested against others. For this record DFT relaxed all but the 128 held atoms of the slab's 276 (Ge₂Si₂₀₄H₇₀), in a periodic cell of 15.37 by 30.75 Å at 90° (4.73 nm²) that is 25 Å high.", "dft": "Plane-wave PAW DFT in our DFT code, with a cutoff of 510 eV (around which the plane waves fade out), the single k-point (0.25, 0.25), Gaussian smearing of 0.02 eV and a dipole correction. Structures were converged on r²SCAN+rVV10's own forces, to 0.03 eV/Å unless a doubt says otherwise, by our optimiser, in which a learned potential only chooses the next point. Each energy is then a single point with a search for lower electronic states, magnetic ones included. The values in HSE06-D3(BJ), rev-vdW-DF2 and RPBE are such single points on r²SCAN+rVV10's structures, and not those methods' own minima or saddles. RPBE has no dispersion term, so can put a state that dispersion binds, as it does a large adsorbed molecule, far too high.", "search": "Paths were searched with the potential PET-MAD (PET-MAD-S 1.6, learned from r²SCAN without spin), with D3(BJ) added. From 3 choices of reacting atoms it relaxed 389 poses with the bonds half made, tried to climb from 36 of them to saddles, and drove the bonds from 30 other starts, and found 20 paths, repeats included. The choices were of these sorts: the group's GeH₃ moves to a surface Si atom that is two bonds from its site, and its Ge atom bonds to a surface Si atom that is bonded to its site; the group's GeH₃ moves to a surface Si atom that is three or more bonds from its site, and its Ge atom bonds to a surface Si atom that is bonded to its site; the group's GeH₃ moves to a surface Si atom that is three or more bonds from its site, and its Ge atom bonds to a surface Si atom that is two bonds from its site. 2 of the lowest paths were then tried in DFT. The record gives one that runs downhill from the gas if there is one, and otherwise the lowest, preferring those without side reactions. Each saddle has a negative curvature in DFT, and was followed down on both sides. A lower path, or another reaction altogether, may exist.", "zero_point_terms": "They are harmonic, from the vibrations of 16 atoms at and around the reacting bonds, with all the others held. Each is for r²SCAN+rVV10's own states, and needn't suit a method whose value is between others. "}, "known_errors": ["This sort of step missed our check against measurements. Against a barrier that we estimated from the measured lifetime of SiH₃ on Si(001) and an assumed prefactor, with zero-point terms added and the lowest of our mechanisms, r²SCAN+rVV10 was 0.34 eV too low (36% of its size). On the same structures the error was 0.34 eV (37%) in HSE06-D3(BJ), 0.53 eV (56%) in rev-vdW-DF2, 0.40 eV (43%) in RPBE.", "In 94 random steps of this kind, a second search with two to four times the tries found a path more than 0.1 eV lower, or one with no barrier, in 6, where barriers averaged 1.0 eV. Six slower ones hadn't ended, and neither search can find a mechanism that wasn't among its routes.", "On our structures, mostly of non-metals, VASP's single points repeated 133 of r²SCAN+rVV10's barriers to 0.008 eV on average (1% of their mean size), and 159 reaction energies to 0.012 eV (1%). A finer k-mesh moved such values by under 0.01 eV on average (under 1%), and by 0.17 eV at most.", "Energies are electronic ones, extrapolated to no smearing, with no zero-point, thermal or entropy terms and no spin–orbit coupling. They hold for this slab and coverage, and the slab's size wasn't varied for this case."], "doubts": ["Some of these results are doubtful; see the notes after them."], "reacting_bonds": {"site_and_mechanism": "the group's GeH₃ moves to a surface Si atom that is three or more bonds from its site, and its Ge atom bonds to a surface Si atom that is two bonds from its site", "bonds_to_break": ["Ge270–Ge271"]}, "outcome": "One saddle was found on the path.", "values": [{"quantity": "barrier", "definition": "The energy of the saddle less that of the surface before the step. The path itself starts 0.06 eV above the latter, and no barrier between those two was calculated.", "eV": null, "withheld_because": ["At the path's saddle GeH₃ hands an H atom to Si as the Ge–Ge bond breaks, and the path never reaches the equation's product."]}, {"quantity": "reverse barrier, with further reactions", "definition": "The energy of the saddle less that of the path's end. It isn't that of the equation as written, since other bonds have changed too (in the path's end, Si19–H273 formed, and Ge271–H273 parted).", "eV": null, "withheld_because": ["At the path's saddle GeH₃ hands an H atom to Si as the Ge–Ge bond breaks, and the path never reaches the equation's product."]}, {"quantity": "reaction energy, with further reactions", "definition": "The energy of the path's end less that of the surface before the step. It's negative where the step releases energy. The product is the minimum in which this path ends, and may not be the lowest. It isn't that of the equation as written, since other bonds have changed too (in the path's end, Si19–H273 formed, and Ge271–H273 parted).", "eV": {"HSE06-D3(BJ)": -0.51, "rev-vdW-DF2": -0.52, "RPBE": -0.29}, "zero_point_term_to_add_eV": {"r²SCAN+rVV10": -0.01}}, {"quantity": "reaction energy to the lowest product found", "definition": "The same equation's energy, to the lowest product of a separate search over sites and conformers, which a learned potential proposed and DFT relaxed. No path to that product was calculated. This case's series take this value. Its route or site, before it relaxed: the group's GeH₃ moves to a surface Si atom that is three or more bonds from its site, and its Ge atom bonds to a surface Si atom that is two bonds from its site. In it Si19 is bonded to Si51, Si50, Ge271 and Si15; Si22 is bonded to Si54, Si53, Ge270 and Si26; Ge270 is bonded to H275, H276, Si22 and Si23; Ge271 is bonded to H273, H274, H272 and Si19.", "eV": {"r²SCAN+rVV10": -0.87, "HSE06-D3(BJ)": -0.78, "rev-vdW-DF2": -0.61, "RPBE": -0.56}, "agreement": "The slab's 3 methods with dispersion agree on the sign, and span 0.26 eV, or 30% of r²SCAN+rVV10's value. RPBE, without dispersion, has the same sign as r²SCAN+rVV10."}], "notes": ["No rate is given, since the barrier or the vibrations that were calculated don't support one.", "HSE06-D3(BJ)'s values are less sure, since the program warned of the surface before the step, the saddle and the path's end (dispersion reference change).", "rev-vdW-DF2's values are less sure, since the program warned of the surface before the step (unconfirmed state).", "In rev-vdW-DF2 the atoms' moments differ much from r²SCAN+rVV10's in the surface before the step, the saddle and the path's end.", "RPBE's values are less sure, since the program warned of the surface before the step (unconfirmed state).", "In RPBE the atoms' moments differ much from r²SCAN+rVV10's in the surface before the step."], "states": {"about": "All of these are r²SCAN+rVV10's, unless a key names another method. An atom's number is its place in the cell, and a bonded neighbour is any atom within about 1.3 times the sum of the covalent radii, which at a saddle can be a mere contact. Energies count from the surface before the step, with any arriving gas far away. An imaginary wavenumber is from DFT's curvature along a direction that the optimiser's model gave, so its size is a lower limit. Stiff vibrations are the harmonic ones above 1300 cm⁻¹, of the atoms around the reacting bonds alone. Bader's charges are left out where their basins were doubtful, and on a slab with covalent bonds between like atoms, where their signs can mislead. Löwdin's are on another scale, and are too positive by the electrons that their orbitals miss, as their mean shows. Atoms' moments are Hirshfeld's. A slab's gap and edges are those of the whole thin slab at its k-points, surface states and underside included, so they aren't the material's own. Those points omit Γ, so they can overstate even the slab's gap, and serve only to compare states. The dipole is the whole cell's, and is positive where its positive end is on top.", "in_order": [{"state": "the surface before the step", "is": "a minimum", "energy_eV": 0.0, "lengths_Å": {"Ge271–Si19": 7.25, "Ge270–Si22": 4.66, "Ge270–Ge271": 2.41}, "stiff_vibrations_per_cm": [2092, 2106, 2119, 2136, 2145], "bonded_neighbours_Å": {"Si19": "Si15 2.34, Si51 2.39, Si50 2.39", "Si22": "Si53 2.37, Si54 2.38, Si26 2.48", "Ge270": "H275 1.53, H276 1.53, Si23 2.38, Ge271 2.41", "Ge271": "H274 1.52, H272 1.53, H273 1.53, Ge270 2.41"}, "loewdin_charges_e": {"Si19": -0.13, "Si22": 0.04, "Ge270": 0.15, "Ge271": 0.27, "mean of all atoms": 0.04}, "moments_muB": {"cell": 0.0, "Si21": -0.56, "Si1": 0.35, "Si2": -0.35}, "gap_eV": {"r²SCAN+rVV10": 0.41, "HSE06-D3(BJ)": 0.7}, "band_edges_from_the_vacuum_eV": {"r²SCAN+rVV10": {"highest_filled": -5.0, "lowest_empty": -4.58}, "HSE06-D3(BJ)": {"highest_filled": -5.11, "lowest_empty": -4.41}}, "dipole_e_Å": -0.17}, {"state": "the path's start", "is": "a minimum", "energy_eV": 0.06, "lengths_Å": {"Ge271–Si19": 4.01, "Ge270–Si22": 4.63, "Ge270–Ge271": 2.41}}, {"state": "the saddle", "is": "a saddle", "energy_eV": 0.94, "lengths_Å": {"Ge271–Si19": 3.18, "Ge270–Si22": 2.86, "Ge270–Ge271": 2.85}, "angles_deg": {"Ge270–Ge271–Si19": 105, "Ge271–Ge270–Si22": 156}, "imaginary_wavenumber_per_cm": 98, "stiff_vibrations_per_cm": [1636, 1942, 1981, 2027, 2078], "bonded_neighbours_Å": {"Si19": "H273 1.61, Si51 2.34, Si50 2.35, Si15 2.40", "Si22": "Si54 2.39, Si53 2.45, Si26 2.51, Ge270 2.86", "Ge270": "H275 1.53, H276 1.54, Si23 2.45, Si22 2.86, Ge271 2.85", "Ge271": "H272 1.56, H274 1.56, H273 1.81, Ge270 2.85"}, "loewdin_charges_e": {"Si19": 0.25, "Si22": -0.09, "Ge270": 0.21, "Ge271": 0.22, "mean of all atoms": 0.04}, "moments_muB": {"cell": -2.0, "Si21": -0.59, "Si15": -0.57, "Si7": 0.32, "Si8": -0.3}, "gap_eV": {"r²SCAN+rVV10": 0.31}, "dipole_e_Å": -0.07, "other_bonds_since_the_reactants": "Si19–H273 formed"}, {"state": "the path's end", "is": "a minimum", "lengths_Å": {"Ge271–Si19": 3.03, "Ge270–Si22": 2.48, "Ge270–Ge271": 5.61}, "stiff_vibrations_per_cm": [1517, 1906, 2041, 2068, 2116], "bonded_neighbours_Å": {"Si19": "H273 1.50, Si50 2.35, Si15 2.38, Si51 2.42", "Si22": "Si54 2.37, Si53 2.45, Si26 2.49, Ge270 2.48", "Ge270": "H275 1.54, H276 1.54, Si23 2.47, Si22 2.48", "Ge271": "H272 1.58, H274 1.82, Si51 2.56, Si20 2.65"}, "loewdin_charges_e": {"Si19": 0.21, "Si22": 0.05, "Ge270": 0.2, "Ge271": 0.19, "mean of all atoms": 0.04}, "moments_muB": {"cell": -2.0, "Si21": -0.59, "Si15": -0.57, "Si2": -0.38, "Si1": 0.36}, "gap_eV": {"r²SCAN+rVV10": 0.5, "HSE06-D3(BJ)": 0.76}, "dipole_e_Å": -0.07, "other_bonds_since_the_reactants": "Si19–H273, Si20–Ge271, Si20–H274 and Si51–Ge271 formed, and Ge271–H273 parted"}]}, "structures": {"about": "Positions in Å of the reacting groups and the atoms that hold them, with the vacuum along +z. The slab is periodic in its plane, so two bonded atoms may be printed a cell apart. The minima and saddles are r²SCAN+rVV10's.", "the path's start": "Si15 7.69 2.42 13.84; Si19 7.69 4.62 13.20; Si20 11.58 4.70 13.19; Si22 3.83 10.59 13.70; Si23 7.70 10.60 13.74; Si26 3.80 13.07 13.57; Si50 5.76 5.69 12.41; Si51 9.62 5.67 12.40; Si53 1.92 9.80 12.54; Si54 5.77 9.84 12.54; Ge270 7.79 9.76 15.95; Ge271 8.51 7.46 15.92; H272 8.63 6.85 17.30; H273 7.52 6.61 15.10; H274 9.86 7.36 15.20; H275 8.80 10.56 16.79; H276 6.42 9.87 16.63", "the saddle": "Si15 7.69 2.61 13.59; Si19 7.70 5.01 13.52; Si20 11.59 4.74 13.19; Si22 4.02 10.45 13.91; Si23 7.54 10.49 13.66; Si26 3.83 12.94 13.59; Si50 5.77 5.74 12.39; Si51 9.62 5.68 12.36; Si53 2.03 9.80 12.64; Si54 5.70 9.90 12.29; Ge270 6.21 9.22 15.27; Ge271 8.29 7.29 15.66; H272 8.65 6.49 16.95; H273 7.68 5.74 14.95; H274 9.66 7.21 14.92; H275 6.06 9.30 16.79; H276 5.56 7.96 14.69", "the path's end": "Si15 7.69 2.57 13.54; Si19 7.57 4.95 13.60; Si20 11.64 4.78 13.48; Si22 4.03 10.57 13.74; Si23 7.50 10.60 13.74; Si26 3.83 13.04 13.55; Si50 5.74 5.70 12.35; Si51 9.57 5.70 12.47; Si53 1.98 9.78 12.64; Si54 5.76 9.89 12.27; Ge270 5.77 9.92 15.38; Ge271 9.97 6.22 14.95; H272 9.69 4.76 15.48; H273 7.45 5.54 14.97; H274 11.69 5.67 14.81; H275 5.77 10.48 16.81; H276 5.78 8.39 15.47"}, "notes_on_the_results": {"doubts": ["In at least one state a bare dimer is flat, with opposed spins, where the clean face's are buckled. The values may include that change, whose sign depends on the method.", "The program warned of the lowest product in HSE06-D3(BJ) (dispersion reference change).", "By the path's end, Si19–H273 formed, and Ge271–H273 parted too. The equation doesn't show that, and the energies include it.", "The total spin changes between the path's start and the saddle. The crossing between the spin states wasn't calculated, and may lie higher or slow the step.", "The program warned of the electronic state or energy of the surface before the step (changed order, unconfirmed state).", "The program warned of the electronic state or energy of the saddle (uncompensated moments).", "The program warned of the electronic state or energy of the path's end (uncompensated moments)."]}, "run_times": ["relaxations with the learned potential PET-MAD and D3(BJ) (276 atoms): 116 s on 8 vCPUs (AMD EPYC).", "r²SCAN+rVV10 relaxation in our DFT code, with the learned potential PET-MAD choosing the steps, 4 runs (276 atoms): 358 to 1,118 s each on 16 vCPUs (AMD EPYC).", "a run of our DFT code that needed more memory, 39 runs (276 atoms): 190 to 824 s each on 16 vCPUs (AMD EPYC, AMD EPYC 9755, Intel Xeon).", "r²SCAN+rVV10 single point in our DFT code, with a search for lower electronic states, 19 runs (276 atoms): 1,172 to 4,289 s each on 32 vCPUs (AMD EPYC, AMD EPYC 9755, Intel Xeon, Intel Xeon 6975P-C).", "r²SCAN+rVV10 relaxation in our DFT code, with the learned potential PET-MAD choosing the steps, 12 runs (276 atoms): 656 to 7,111 s each on 32 vCPUs (AMD EPYC, AMD EPYC 9755, Intel Xeon).", "search for the step's paths with the learned potential PET-MAD and D3(BJ), 2 runs (276 atoms): 9,488 to 9,907 s each on 16 vCPUs (AMD EPYC, Intel Xeon).", "r²SCAN+rVV10 search for saddles and their ends in our DFT code, with the learned potential PET-MAD choosing the steps, 2 runs (276 atoms): 41,613 to 44,072 s each on 32 vCPUs (AMD EPYC, Intel Xeon).", "search for the lowest product with the learned potential PET-MAD and D3(BJ) (276 atoms): 736 s on 16 vCPUs (Intel Xeon).", "rev-vdW-DF2 single point in our DFT code, with a search for lower electronic states, 3 runs (276 atoms): 669 to 1,487 s each on 32 vCPUs (AMD EPYC, AMD EPYC 9755, Intel Xeon 6975P-C).", "RPBE single point in our DFT code, with a search for lower electronic states, 3 runs (276 atoms): 3,679 to 5,789 s each on 16 vCPUs (AMD EPYC 9755, Intel Xeon, Intel Xeon Platinum 8488C).", "HSE06-D3(BJ) single point in our DFT code, with a search for lower electronic states, 3 runs (276 atoms): 61 to 106 s each on one H100.", "r²SCAN+rVV10 force constants by finite differences in our DFT code, 2 runs (276 atoms): 17,100 to 19,536 s each on 16 vCPUs (AMD EPYC).", "r²SCAN+rVV10 force constants by finite differences in our DFT code, 2 runs (276 atoms): 12,462 to 17,609 s each on 32 vCPUs (AMD EPYC).", "rev-vdW-DF2 single points on 2 structures in our DFT code, with a search for lower electronic states (276 atoms): 2,666 s on 32 vCPUs (AMD EPYC 9755).", "RPBE single points on 2 structures in our DFT code, with a search for lower electronic states (276 atoms): 3,721 s on 16 vCPUs (AMD EPYC).", "HSE06-D3(BJ) single points on 2 structures in our DFT code, with a search for lower electronic states (276 atoms): 210 s on one H100."]}